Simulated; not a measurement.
{"formula": "Ca4BiPO", "space_group": "I4mm", "property": "surface energy and band edges", "of": {"face": "(0 0 1)", "terminations": ["Ca, with P at 0.50 Å beneath it as cut", "Ca, with Bi at 0.80 Å beneath it as cut"]}, "method": {"name": "r²SCAN on a slab", "program": "dft"}, "notes": ["The cut breaks 4.8 Ca–Bi (3.20 Å) and 4.8 Ca–P (2.89 Å) bonds per nm², for the two new faces together.", "The slab's two sides differ, so its energy and stress are their means, and any pair of numbers is in the order of the terminations.", "The slab is bare and stoichiometric. A learned potential (PET-OMat) chose its cut.", "The values leave out spin–orbit coupling.", "The remaining notes are on the crystal's structure and ground state.", "Without spin–orbit coupling, the gap in r²SCAN of a compound of Pb, Bi or Po can be far wider than the real one, as it is in PbTe and Bi₂Te₃.", "With spin–orbit coupling a gap in r²SCAN is usually too narrow, so it needn't be nearer the real one than the gap without."], "caution": "Some of these results are doubtful; see the notes after them.", "structure": {"cell": {"a": 4.585, "c": 16.238}, "sites": [["Ca", "2a", 0, 0, 0], ["Ca", "2a", 0, 0, 0.3528], ["Ca", "4b", 0, 0.5, 0.1549], ["Bi", "2a", 0, 0, 0.8031], ["P", "2a", 0, 0, 0.5308], ["O", "2a", 0, 0, 0.1409]], "relaxed_in": "r²SCAN", "starting_structure": "a calculated one from the Open Quantum Materials Database", "slab": {"atoms": 21, "thickness_A": 24.4, "surface_cell": {"a": 4.59, "b": 4.59, "gamma": 90.0}}}, "values": {"mean_surface_energy_J_per_m2": null, "ionisation_energy_eV": null, "electron_affinity_eV": null}, "ground_state": {"method": "r²SCAN", "program": "dft", "energy_above_hull_meV_per_atom": 7, "magnetic_order": "none"}, "notes_on_the_results": {"notes": ["As cut, the slab has an electric field inside, from a polar cut or from charge that passes between its sides, and it wasn't relaxed. Another termination of this face needn't have one. Such a field tilts a slab's levels, and makes its energy depend on its thickness. So its figures are unreliable, and none is given as a value."], "on_the_method": {"known_error": "None applies, since it gives no value."}}, "run_times": {"this_property": ["The learned potential PET-OMat, first guess at the structure, which DFT may not use (7 atoms): 7 s on 4 vCPUs (AMD EPYC).", "The learned potential PET-OMat, screening and relaxations of candidate slabs, 6 runs (at most 128 atoms): from 41 s (1 face) to 3.0 min (13 faces) on 16 vCPUs, summing to 7.0 min.", "r²SCAN single point, 15 runs: from 11 s (7 atoms, 75 k-points) to 4.2 min (7 atoms, 1,386 k-points) on 4 vCPUs (Intel Xeon), summing to 19 min.", "r²SCAN single point, 26 runs: from 17 s (42 atoms, 12 k-points, cell with vacuum) to 8.9 min (84 atoms, 30 k-points, cell with vacuum) on 16 vCPUs, summing to 56 min.", "r²SCAN relaxation in a fixed cell, 7 runs (cell with vacuum): from 27 s (28 atoms, 6 k-points, 5 steps) to 3.3 min (56 atoms, 24 k-points, 6 steps) on 16 vCPUs, summing to 8.1 min.", "r²SCAN single point with band energies, 2 runs (12 k-points, cell with vacuum): 39 s (42 atoms, bands at 20 k-points) and 6.7 min (84 atoms, bands at 14 k-points) on 16 vCPUs.", "r²SCAN single point with band energies, 2 runs (7 atoms, bands at 1 k-point): 8 s (75 k-points) and 18 s (147 k-points) on 4 vCPUs (Intel Xeon).", "HSE06 single point with band energies (7 atoms, 147 k-points, bands at 2 k-points): 16 s on 16 vCPUs (Intel Xeon).", "HSE06 single point, 3 runs (cell with vacuum): from 18 s (28 atoms, 4 k-points) to 3.8 min (56 atoms, 4 k-points) on 16 vCPUs, summing to 7.5 min.", "Together these used 24 vCPU-hours.", "These runs were for 10 cuts of its faces together."]}}